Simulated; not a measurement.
{"title": "On LaF₃(0001), one La atom takes 3 Cl in exchange for the surface's halide", "sort": "ligand exchange", "process": "A model of a step in thermal atomic layer etching. Materials and reagents are varied systematically, so this pair needn't be a known or workable etch.", "surface": "LaF₃(0001). The reacting atom is one of the top La atoms, chosen for its low coordination. It starts with 9 F as neighbours, of which no F is terminal.", "notation": "Each energy is that of its equation's right side less the left, so it's negative where energy is released. What isn't in square brackets is a gas.", "series": [{"series": "On fluorides and fluorinated surfaces, a metal atom takes 3 Cl in exchange for the surface's halide", "what_changes": "the surface", "here": "LaF₃(0001)"}, {"series": "On LaF₃(0001), one La atom takes 3 of an anionic ligand in exchange for the surface's halide", "what_changes": "the ligand", "here": "Cl"}, {"series": "On LaF₃(0001), one La atom takes one Cl after another", "what_changes": "their number", "here": 3}, {"series": "On fluorides and fluorinated surfaces, a metal atom takes as many Cl as its valence", "what_changes": "the surface", "here": "LaF₃(0001)"}], "method": {"slab": "The slab was cut from the crystal, at r²SCAN+rVV10's lattice, as a stoichiometric and nonpolar one whose ending the learned potential PET-MAD chose. Both its sides were relaxed in r²SCAN+rVV10 before its lowest atoms were held. For this record DFT relaxed all but the 24 held atoms of the slab's 108 (La₂₇F₈₁), in a periodic cell of 12.39 by 12.39 Å at 60° (1.33 nm²) that is 30 Å high.", "dft": "Plane-wave PAW DFT in our DFT code, with a cutoff of 570 eV (around which the plane waves fade out), the Γ point alone, Gaussian smearing of 0.02 eV and a dipole correction. Each gas is one molecule in a box, at the same cutoff. Structures were converged on r²SCAN+rVV10's own forces, to 0.03 eV/Å unless a doubt says otherwise, by our optimiser, in which a learned potential only chooses the next point. Each energy is then a single point with a search for lower electronic states, magnetic ones included. The values in HSE06-D3(BJ), rev-vdW-DF2, RPBE and ωB97M-V are such single points on r²SCAN+rVV10's structures, and not those methods' own minima or saddles. RPBE has no dispersion term, so can put a state that dispersion binds, as it does a large adsorbed molecule, far too high.", "search": "Each changed surface was searched with the potential PET-MAD-S 1.6, learned from r²SCAN without spin, with D3(BJ) added, in 432 to 480 relaxations from random starts, short hot dynamics, ligands placed anew and hops of anions. Only forms in which every ligand is whole and bonded to the reacting atom, and no other metal atom has moved by over 1.6 Å, were counted. Those counts include a deeper search, from new starts and with more moves of anions, for the surface with 2 Cl on its La atom and 2 F fewer, the surface with 3 Cl on its La atom and 3 F fewer and the surface without its La atom and 3 F. The vacancy was also searched without the limit on moves, which gained 0.1 eV at most. Molecules' shapes and spins were searched with the learned potential OrbMol-v2. DFT relaxed the lowest one or few of each, and its own lowest is given. A lower form may exist.", "crystal": "The bulk crystal is LaF₃ in the space group P-3c1, relaxed in r²SCAN+rVV10, with a 4×4×3 mesh of k-points."}, "known_errors": ["This sort missed our check against the temperatures at which chlorosilanes and TiCl₄ begin to etch fluoride powders, which tests only an order. Over 17 cases, the energy of an atom's whole removal from one flat face in r²SCAN+rVV10 put 28 of 38 like pairs (74%) in the measured order, where the mark was 75% and chance gives 50%. Those cases rest on seven slabs, and no other ligand or sort of surface was tested.", "A search with twice the effort and another seed led DFT to a form of one of the changed surfaces over 0.1 eV lower in 11 of 46 repeated cases (by up to 1.33 eV). Those repeats were made without any deeper search. On halides, slabs with 1.5 to 2.1 times the atoms changed 12 cases' energies by 0.076 eV on average (2.1% of their mean size), and by at most 0.22. VASP, on the same structures and where it found the same total moments, changed 26 cases' energies by 0.035 eV on average (1.3% of their mean size), and by at most 0.18. A finer k-mesh changed 24 cases' energies by 0.007 eV on average (0.2% of their mean size), and by at most 0.08.", "With two or more ligands on the atom, one search alone can miss a far lower form. ", "Molecules and crystals passed our check of the changes between like cases, against measured or tabulated enthalpies, which include the vibrations that these energies lack. r²SCAN+rVV10's mean errors, with their shares of the enthalpies' mean size, were 0.17 eV (5%) for 19 sublimations of halides, 0.10 eV (9%) for 13 gaseous dimers and adducts, 0.31 eV (33%) for 9 gas reactions that each exchange two to four F for Cl (half of it from InF₃ alone) and 0.33 eV (35%) for 4 reactions that form gaseous acetylacetonates. In the first two groups its values mostly lie above the enthalpies. On r²SCAN+rVV10's structures the four shares were 4, 8, 50 and 52% in HSE06-D3(BJ); 11, 10, 39 and 46% in rev-vdW-DF2; 43, 42, 41 and 53% in RPBE; 4, 5, 35 and 24% in ωB97M-V.", "Energies are electronic ones, extrapolated to no smearing, with no zero-point, thermal or entropy terms and no spin–orbit coupling. They hold for this slab and coverage, and the slab's size wasn't varied for this case.", "These are differences between minima. No barrier was calculated, nor any decomposition of the ligands, and each gas is the one written molecule, though some would condense or form larger ones."], "values": [{"quantity": "energy to take up the last ligand from its acid", "definition": "[the surface with 2 Cl on its La atom and 2 F fewer] + HCl → [the surface with 3 Cl on its La atom and 3 F fewer] + HF", "eV": {"r²SCAN+rVV10": -0.12, "HSE06-D3(BJ)": -0.27, "rev-vdW-DF2": -0.07, "RPBE": 0.1, "ωB97M-V": -0.18}, "agreement": "The 4 methods with dispersion agree on the sign, and span 0.20 eV, or 167% of r²SCAN+rVV10's value. RPBE, without dispersion, has the opposite sign to r²SCAN+rVV10."}, {"quantity": "energy for the atom to leave with its ligands", "definition": "[the surface with 3 Cl on its La atom and 3 F fewer] → [the surface without its La atom and 3 F] + LaCl₃", "eV": {"r²SCAN+rVV10": 6.86, "HSE06-D3(BJ)": 6.67, "rev-vdW-DF2": 5.91, "RPBE": 3.08, "ωB97M-V": 7.21}, "agreement": "The 4 methods with dispersion agree on the sign, and span 1.30 eV, or 19% of r²SCAN+rVV10's value. RPBE, without dispersion, has the same sign as r²SCAN+rVV10."}, {"quantity": "energy for the atom to leave as its plain halide", "definition": "[the starting surface] → [the surface without its La atom and 3 F] + LaF₃", "eV": {"r²SCAN+rVV10": 6.3, "HSE06-D3(BJ)": 5.88, "rev-vdW-DF2": 5.32, "RPBE": 3.04, "ωB97M-V": 6.5}, "agreement": "The 4 methods with dispersion agree on the sign, and span 1.18 eV, or 19% of r²SCAN+rVV10's value. RPBE, without dispersion, has the same sign as r²SCAN+rVV10."}, {"quantity": "energy of the whole removal from this site", "definition": "[the starting surface] + 3 HCl → [the surface without its La atom and 3 F] + LaCl₃ + 3 HF", "eV": {"r²SCAN+rVV10": 6.46, "HSE06-D3(BJ)": 5.82, "rev-vdW-DF2": 5.66, "RPBE": 3.37, "ωB97M-V": 6.64}, "agreement": "The 4 methods with dispersion agree on the sign, and span 0.98 eV, or 15% of r²SCAN+rVV10's value. RPBE, without dispersion, has the same sign as r²SCAN+rVV10."}, {"quantity": "energy of the whole removal from the bulk crystal", "definition": "[one La atom's share of the bulk crystal] + 3 HCl → LaCl₃ + 3 HF", "eV": {"r²SCAN+rVV10": 4.72, "HSE06-D3(BJ)": 4.36, "rev-vdW-DF2": 4.27, "RPBE": 2.7, "ωB97M-V": 4.87}, "agreement": "The 4 methods with dispersion agree on the sign, and span 0.60 eV, or 13% of r²SCAN+rVV10's value. RPBE, without dispersion, has the same sign as r²SCAN+rVV10."}, {"quantity": "energy to take up the last ligand from another reagent", "definition": "[the surface with 2 Cl on its La atom and 2 F fewer] + SiCl₄ → [the surface with 3 Cl on its La atom and 3 F fewer] + SiFCl₃", "eV": {"r²SCAN+rVV10": -0.66, "HSE06-D3(BJ)": -0.7, "rev-vdW-DF2": -0.55, "RPBE": -0.36, "ωB97M-V": -0.7}, "agreement": "The 4 methods with dispersion agree on the sign, and span 0.15 eV, or 23% of r²SCAN+rVV10's value. RPBE, without dispersion, has the same sign as r²SCAN+rVV10."}, {"quantity": "energy of the whole removal from this site by that reagent", "definition": "[the starting surface] + 3 SiCl₄ → [the surface without its La atom and 3 F] + LaCl₃ + 3 SiFCl₃", "eV": {"r²SCAN+rVV10": 4.83, "HSE06-D3(BJ)": 4.52, "rev-vdW-DF2": 4.23, "RPBE": 1.98, "ωB97M-V": 5.08}, "agreement": "The 4 methods with dispersion agree on the sign, and span 0.85 eV, or 18% of r²SCAN+rVV10's value. RPBE, without dispersion, has the same sign as r²SCAN+rVV10."}], "states": {"about": "All of these are r²SCAN+rVV10's, unless a key names another method. An atom's number is its place in the cell, and a bonded neighbour is any atom within about 1.3 times the sum of the covalent radii. A slab's gap and edges are those of the whole thin slab at its k-points, surface states and underside included, so they aren't the material's own. Where a molecule has no bound empty level, its LUMO is a state of its box. The dipole is the whole cell's, and is positive where its positive end is on top. Numbers differ from state to state. Positions are those of the reacting atom, its ligands and their bonded neighbours, or of the atoms around a vacancy, with the vacuum along +z.", "each": [{"state": "the starting surface", "formula": "La₂₇F₈₁", "bonded_neighbours_Å": {"La27": "9 F at 2.37 to 2.97"}, "bonds_that_tie_it_to_the_surface_Å": {"La27": [2.37, 2.41, 2.42, 2.43, 2.48, 2.49, 2.51, 2.59, 2.97]}, "bader_charges_e": {"La27": 2.39}, "gap_eV": {"r²SCAN+rVV10": 6.93, "HSE06-D3(BJ)": 9.03}, "band_edges_from_the_vacuum_eV": {"r²SCAN+rVV10": {"highest_filled": -8.97, "lowest_empty": -2.04}, "HSE06-D3(BJ)": {"highest_filled": -10.04, "lowest_empty": -1.01}}, "dipole_e_Å": 0.01, "positions_Å": "La27 4.07 2.27 14.47; F65 6.55 1.16 13.26; F75 4.26 2.13 12.07; F83 3.93 4.47 13.26; F84 1.91 1.52 13.26; F85 4.13 0.00 13.67; F86 2.06 3.58 15.10; F87 6.19 3.58 14.66; F98 5.65 0.96 15.67; F99 2.54 0.83 15.67"}, {"state": "the surface with 2 Cl on its La atom and 2 F fewer", "formula": "La₂₇Cl₂F₇₉", "other_starts_relaxed_by_dft_lie_higher_by_eV": [0.0, 0.0, 0.05], "bonded_neighbours_Å": {"La27": "F97 2.41, F82 2.43, F84 2.43, F74 2.44, F85 2.45, F86 2.52, F83 2.64, Cl107 2.92, Cl108 3.10"}, "bonds_that_tie_it_to_the_surface_Å": {"La27": [2.41, 2.43, 2.43, 2.44, 2.45, 2.52, 2.64]}, "ligands'_bonds_to_metal_atoms_Å": ["Cl: Cl107–La7 3.03, Cl107–La19 3.09, Cl107–La27 2.92", "Cl: Cl108–La5 3.03, Cl108–La22 2.92, Cl108–La27 3.10"], "rise_from_its_starting_place_Å": 0.02, "bader_charges_e": {"La27": 2.35, "Cl107": -0.74, "Cl108": -0.74, "sum over the ligands": -1.48}, "gap_eV": {"r²SCAN+rVV10": 5.87, "HSE06-D3(BJ)": 7.6}, "dipole_e_Å": -0.29}, {"state": "the surface with 3 Cl on its La atom and 3 F fewer", "formula": "La₂₇Cl₃F₇₈", "other_starts_relaxed_by_dft_lie_higher_by_eV": [0.07], "bonded_neighbours_Å": {"La27": "F83 2.42, F85 2.42, F75 2.43, F86 2.46, F87 2.48, F84 2.51, Cl106 2.90, Cl108 3.09, Cl107 3.12"}, "bonds_that_tie_it_to_the_surface_Å": {"La27": [2.42, 2.42, 2.43, 2.46, 2.48, 2.51]}, "ligands'_bonds_to_metal_atoms_Å": ["Cl: Cl106–La7 3.05, Cl106–La19 3.13, Cl106–La27 2.90", "Cl: Cl107–La5 3.06, Cl107–La22 2.88, Cl107–La27 3.12", "Cl: Cl108–La14 2.91, Cl108–La15 3.08, Cl108–La27 3.09"], "rise_from_its_starting_place_Å": 0.02, "bader_charges_e": {"La27": 2.33, "Cl106": -0.74, "Cl107": -0.74, "Cl108": -0.74, "sum over the ligands": -2.22}, "gap_eV": {"r²SCAN+rVV10": 5.72, "HSE06-D3(BJ)": 7.47}, "band_edges_from_the_vacuum_eV": {"r²SCAN+rVV10": {"highest_filled": -8.34, "lowest_empty": -2.62}, "HSE06-D3(BJ)": {"highest_filled": -8.97, "lowest_empty": -1.5}}, "dipole_e_Å": -0.39, "positions_Å": "La5 2.16 6.09 14.43; La7 6.06 -1.15 14.49; La14 2.13 -1.29 14.52; La15 -0.05 2.43 14.50; La19 8.31 2.27 14.50; La22 6.31 6.05 14.44; La27 4.03 2.49 14.49; F75 4.32 2.22 12.09; F83 3.87 4.59 13.30; F84 2.00 1.64 13.29; F85 4.08 0.13 13.98; F86 1.97 3.74 14.97; F87 6.22 3.61 14.17; Cl106 5.95 1.30 16.30; Cl107 4.34 5.03 16.29; Cl108 2.01 1.01 16.29"}, {"state": "HCl", "formula": "HCl", "bonded_neighbours_Å": {"H1": "Cl2 1.28"}, "bader_charges_e": {"H1": 0.29, "Cl2": -0.29}}, {"state": "HF", "formula": "HF", "bonded_neighbours_Å": {"H1": "F2 0.92"}, "bader_charges_e": {"H1": 0.72, "F2": -0.72}}, {"state": "the surface without its La atom and 3 F", "formula": "La₂₆F₇₈", "other_starts_relaxed_by_dft_lie_higher_by_eV": [0.05, 0.15], "bonded_neighbours_Å": {"F82": "La15 2.37, La26 2.47, La14 2.67", "F73": "La25 2.37, La26 2.58, La24 2.66", "F81": "La5 2.45, La24 2.46, La22 2.61", "F94": "La7 2.43, La19 2.55, La25 2.61", "F84": "La19 2.33, La22 2.37", "F83": "La7 2.31, La14 2.42", "F95": "La14 2.32, La15 2.37", "La15": "8 F at 2.37 to 2.96"}, "gap_eV": {"r²SCAN+rVV10": 6.39, "HSE06-D3(BJ)": 8.53}, "dipole_e_Å": 0.2, "positions_Å": "La15 0.14 2.26 14.46; F73 4.30 2.24 11.92; F81 4.04 4.77 13.41; F82 2.01 1.29 13.35; F83 4.10 -0.75 15.29; F84 -5.83 3.83 15.07; F94 6.53 1.07 13.49; F95 1.17 0.60 15.81"}, {"state": "LaCl₃", "formula": "LaCl₃", "bonded_neighbours_Å": {"La1": "Cl3 2.58, Cl4 2.58, Cl2 2.58"}, "bader_charges_e": {"La1": 2.07, "Cl2": -0.69, "Cl3": -0.69, "Cl4": -0.69}, "homo_lumo_gap_eV": {"r²SCAN+rVV10": 4.88, "HSE06-D3(BJ)": 5.58}, "positions_Å": "La1 8.31 8.38 8.52; Cl2 6.22 7.99 7.06; Cl3 9.83 6.35 8.91; Cl4 9.49 10.66 8.24"}, {"state": "LaF₃", "formula": "LaF₃", "bonded_neighbours_Å": {"La1": "F2 2.10, F3 2.10, F4 2.10"}, "bader_charges_e": {"La1": 2.24, "F4": -0.75}}, {"state": "SiCl₄", "formula": "SiCl₄", "bonded_neighbours_Å": {"Si1": "Cl3 2.02, Cl2 2.02, Cl5 2.02, Cl4 2.02"}, "bader_charges_e": {"Si1": 3.03, "Cl5": -0.76}}, {"state": "SiFCl₃", "formula": "SiCl₃F", "bonded_neighbours_Å": {"Si1": "F2 1.57, Cl3 2.01, Cl4 2.01, Cl5 2.01"}, "bader_charges_e": {"Si1": 3.14, "F2": -0.86, "Cl5": -0.76}}]}, "run_times": ["r²SCAN+rVV10 relaxation in our DFT code, with the learned potential PET-MAD choosing the steps, 13 runs (104 to 108 atoms): 36 to 136 s each on 16 vCPUs (AMD EPYC, Intel Xeon).", "r²SCAN+rVV10 single point in our DFT code, with a search for lower electronic states, 13 runs (104 to 108 atoms): 54 to 165 s each on 16 vCPUs (AMD EPYC, Intel Xeon).", "search for low forms with the learned potential PET-MAD and D3(BJ), 9 runs (104 to 108 atoms): 1,321 to 3,701 s each on 16 vCPUs (AMD EPYC, Intel Xeon).", "search for low forms with the learned potential PET-MAD and D3(BJ) (108 atoms): 1,878 s on 32 vCPUs (AMD EPYC).", "rev-vdW-DF2 single point in our DFT code, with a search for lower electronic states, 5 runs (104 to 108 atoms): 42 to 99 s each on 16 vCPUs (AMD EPYC).", "RPBE single point in our DFT code, with a search for lower electronic states, 5 runs (104 to 108 atoms): 34 to 58 s each on 16 vCPUs (AMD EPYC, Intel Xeon).", "HSE06-D3(BJ) single point in our DFT code, with a search for lower electronic states, 2 runs (104 to 108 atoms): 15 to 16 s each on one H100.", "ωB97M-V single point in our DFT code, with a search for lower electronic states, 5 runs (104 to 108 atoms): 33 to 40 s each on one H200.", "HSE06-D3(BJ) single point in our DFT code, with a search for lower electronic states, 3 runs (104 to 108 atoms): 14 to 16 s each on one H200.", "search for a molecule's low forms with the learned potential OrbMol-v2, 6 runs (2 to 5 atoms): 9 to 18 s each on 8 vCPUs (AMD EPYC).", "r²SCAN+rVV10 relaxation of a molecule in our DFT code, with the learned potential OrbMol-v2 choosing the steps, 6 runs (2 to 5 atoms): 12 to 30 s each on 16 vCPUs (AMD EPYC).", "r²SCAN+rVV10 single point of a molecule in our DFT code, with a search for lower electronic states, 6 runs (2 to 5 atoms): 30 to 38 s each on 8 vCPUs (AMD EPYC).", "rev-vdW-DF2 single point of a molecule in our DFT code, with a search for lower electronic states, 6 runs (2 to 5 atoms): 18 to 26 s each on 8 vCPUs (AMD EPYC).", "RPBE single point of a molecule in our DFT code, with a search for lower electronic states, 6 runs (2 to 5 atoms): 9 to 13 s each on 8 vCPUs (AMD EPYC).", "HSE06-D3(BJ) single point of a molecule in our DFT code, with a search for lower electronic states, 6 runs (2 to 5 atoms): 17 to 31 s each on 8 vCPUs (AMD EPYC).", "ωB97M-V single point of a molecule in our DFT code, with a search for lower electronic states, 6 runs (2 to 5 atoms): 60 to 99 s each on 8 vCPUs (AMD EPYC).", "r²SCAN+rVV10 single point of the bulk crystal in our DFT code, with a search for lower electronic states (24 atoms): 11 s on 16 vCPUs (AMD EPYC).", "rev-vdW-DF2 single point of the bulk crystal in our DFT code, with a search for lower electronic states (24 atoms): 9 s on 16 vCPUs (AMD EPYC).", "RPBE single point of the bulk crystal in our DFT code, with a search for lower electronic states (24 atoms): 9 s on 16 vCPUs (AMD EPYC).", "HSE06-D3(BJ) single point of the bulk crystal in our DFT code, with a search for lower electronic states (24 atoms): 364 s on 16 vCPUs (AMD EPYC).", "ωB97M-V single point of the bulk crystal in our DFT code, with a search for lower electronic states (24 atoms): 36 s on one H200."]}